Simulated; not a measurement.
{"formula": "YPd3Au4", "space_group": "Immm", "property": "electric field gradients and quadrupole couplings", "method": {"name": "r²SCAN", "program": "our DFT code", "known_error": "These runs use's own PAW data, which differ from the ground state's."}, "notes": ["The gradients are for atoms at rest. Vzz is the tensor's principal value of largest size. A coupling is the size of eQVzz/h, for the isotope's tabulated quadrupole moment Q (Stone, IAEA, INDC(NDS)-0833, 2021). A site's number counts its element's sites in the structure's order.", "Spin–orbit coupling is left out, which can move the gradients at and beside Au. In our tests it moved some heavy elements' by next to nothing, and Bi's in Bi₂Se₃ by over half."], "caution": "Some of these results are doubtful; see the notes after them.", "structure": {"cell": {"a": 4.001, "b": 4.147, "c": 16.78}, "sites": [["Y", "2a", 0, 0, 0], ["Pd", "2c", 0.5, 0.5, 0], ["Pd", "4j", 0.5, 0, 0.1261], ["Au", "4i", 0, 0, 0.2536], ["Au", "4j", 0.5, 0, 0.3743]], "relaxed_in": "r²SCAN", "starting_structure": "a calculated one from the Alexandria database"}, "values": {"sites": {"Y": {"Vzz_1e21_V_per_m2": -2.24, "asymmetry": 0.49}, "Pd1": {"Vzz_1e21_V_per_m2": -12.5, "asymmetry": 0.03, "isotope": "105Pd", "quadrupole_coupling_size_MHz": 200, "highest_NQR_line_MHz": 60.1}, "Pd2": {"Vzz_1e21_V_per_m2": -4.87, "asymmetry": 0.01, "isotope": "105Pd", "quadrupole_coupling_size_MHz": 77.7, "highest_NQR_line_MHz": 23.3}, "Au1": {"Vzz_1e21_V_per_m2": -0.85, "asymmetry": 0.26, "Vzz_axis": "along c", "isotope": "197Au", "quadrupole_coupling_size_MHz": 11.3, "highest_NQR_line_MHz": 5.69}, "Au2": {"Vzz_1e21_V_per_m2": -10.9, "asymmetry": 0.18, "Vzz_axis": "along a", "isotope": "197Au", "quadrupole_coupling_size_MHz": 144, "highest_NQR_line_MHz": 72.5}}}, "ground_state": {"method": "r²SCAN", "program": "our DFT code", "energy_above_hull_meV_per_atom": 18, "magnetic_order": "none"}, "notes_on_the_results": {"notes": ["By Löwdin's projections in our DFT code, Au1's d orbitals hold 9.77 electrons, and dxy + dx²−y² − (dxz + dyz)/2 − dz² is 0.00, with z along the axis of Vzz; Au2's d orbitals hold 9.69 electrons, and dxy + dx²−y² − (dxz + dyz)/2 − dz² is −0.02, with z along the axis of Vzz. These counts move charge from anions to cations, so they compare only between sites with like neighbours, and to about 0.03 electron. A positive imbalance makes Vzz more positive, but uneven p orbitals, which aren't counted, often outweigh it.", "The gradient at Pd1 and Pd2 is what is left of large parts that cancel. In our repeats of gradients over 0.3 × 10²¹ V/m² that passed our other checks, our DFT code's and VASP's sizes differed by over a quarter at 3 of 36 sites of Pd.", "The gradient at Au1 and Au2 is less sure than the known error says. Those of linear gold(I) were 11 to 38% too small, and those of square-planar gold(III) up to 1.9 mm/s off, most of all where the measured one is near zero.", "At Y, Pd1 and Pd2, a coarser mesh of k-points may change the gradient by up to a quarter, or by 0.04 × 10²¹ V/m² where it is small."]}, "run_times": {"this_property": ["Our DFT code, r²SCAN single point with electric field gradients (8 atoms, 3,087 k-points): 78 s on 4 vCPUs (Intel Xeon).", "Our DFT code, r²SCAN single point with electric field gradients on a coarser k-mesh as a check (8 atoms, 1,600 k-points): 46 s on 4 vCPUs (Intel Xeon).", "Our DFT code, r²SCAN single point (8 atoms, 675 k-points): 33 s on 4 vCPUs (AMD EPYC).", "Together these used 10 vCPU-minutes."]}}